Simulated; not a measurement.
{"formula": "DyMoO4Cl", "space_group": "C2/m", "property": "Bader charges", "method": {"name": "r²SCAN, with Bader's analysis of the density", "program": "our DFT code", "known_error": "In our tests on ten compounds of lanthanides with 4f in the core, our DFT code's charge on the lanthanide was 0.03 to 0.08 e higher than VASP's, and no other element's differed by more."}, "notes": ["Sites are numbered by element in the order of the structure's list, and are given only where an element's atoms differ by 0.05 e or more.", "A Bader charge is not an oxidation state: in a salt it's usually smaller, and in an alloy it also counts how the atoms share the space.", "Our own script averages the atoms' charges, and gives any maximum of the density on a bond between two like atoms of a non-metal or metalloid to those atoms.", "The remaining notes are on the crystal's structure and ground state.", "Dy is calculated as trivalent, with its 4f electrons held in the core, so their moment and levels are left out. Its PAW file is pslibrary's, regenerated with an added f projector that was set by agreement with VASP.", "The gap in r²SCAN is usually too narrow, but the 4f levels that are left out, above all Pr's and Tb's, can really lie inside a wide gap, and make the real one narrower still."], "structure": {"cell": {"a": 10.223, "b": 7.224, "c": 6.82, "beta": 107.25}, "sites": [["Dy", "4i", 0.2229, 0, 0.1105], ["Mo", "4i", 0.3625, 0, 0.7315], ["O", "4i", 0.2953, 0, 0.4654], ["O", "4i", 0.4584, 0, 0.2007], ["O", "8j", 0.1997, 0.3106, 0.1529], ["Cl", "4i", 0.0092, 0, 0.7636]], "relaxed_in": "r²SCAN", "starting_structure": "a calculated one from the Materials Project"}, "values": {"mean_charges_e": {"Dy": 2.27, "Mo": 2.77, "O": -1.08, "Cl": -0.74}, "charges_of_unlike_sites_e": {"O1": -1.02, "O2": -1.05, "O3": -1.12}, "mean_basin_volumes_Å3": {"Dy": 13.4, "Mo": 11.0, "O": 15.9, "Cl": 30.6}}, "ground_state": {"method": "r²SCAN", "program": "our DFT code", "energy_above_hull_meV_per_atom": 0, "magnetic_order_without_4f_moments": "none"}, "run_times": {"this_property": ["Our DFT code, r²SCAN single point with Bader charges (14 atoms, 180 k-points): 10 s on 16 vCPUs (AMD EPYC)."]}}